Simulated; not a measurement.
{"property": "migration barrier of a dopant or an impurity", "host": "Si3N4", "host_structure": "β-phase", "guest": "Al", "defect": "interstitial Al", "charge": 3, "unpaired_electrons": 0, "choice_of_charge": "A rough first look in r²SCAN tried the charges +3 and +1. This one was taken as the lowest of those over part of the gap. It needn't be the stable one at a given Fermi level.", "definition": "The highest point of the lowest path that was found on which the guest can travel without end in at least one direction, counted from the defect's lowest form (a form is a relaxed local minimum), at a fixed charge and spin. As for diffusion in equilibrium, the path needn't pass through that form, though a guest that starts there has to get out of it first. The guest may take a host atom's site while that atom stays beside it (within 3.3 Å for the lowest form, unless the path has a lower one, and about 4.3 Å on the way, or 0.3 Å more in the larger cell). It leaves out the energy to form the defect, and any trapping at others.", "method": "Plane-wave PAW DFT in our DFT code, on the host's r²SCAN lattice, with the supercell fixed and all atoms free. Forms were relaxed from many starts and joined by climbing-image elastic bands, in r²SCAN at 420 eV, in 126 sites with one mean-value k-point. The search then went on from its low forms and hops in 280 sites with the Γ point. In all it took 79 relaxations and 55 bands in r²SCAN. r²SCAN's barrier is from single points on the deciding structures, at 520 eV with one mean-value k-point. HSE06's adds to each of those the change from r²SCAN to HSE06 in the 126-site cell, where both relaxed the forms and the bands. HSE06 had no search of its own. The barrier has no spin polarisation. Single points at 420 eV, with the searches' k-points, then tested the lowest form and the highest saddle against r²SCAN's triplet and, if that lay under 2.5 eV above, against a start with opposite spins. Warnings about magnetism can come from those. A charged cell has a uniform background, and no correction, which would nearly cancel in a barrier. There is no zero-point, thermal, spin–orbit or added dispersion term.", "known_errors": "Against measured barriers of interstitials, r²SCAN missed 13 in covalent semiconductors, mostly silicon, by 0.11 eV on average (at worst 0.75 too low); 5 of H, Li and He in TiO₂, SnO₂ and In₂O₃ by 0.42 eV on average (at worst 1.15 too low); and 10 loosely measured ones, most in nitrides, by 0.43 eV on average (at worst 1.15 too low). HSE06 did about as well. None was of a halogen or in HfO₂, ZrO₂ or Al₂O₃, and a measured barrier can include trapping or be along a harder direction. The search can miss a lower form or path. A second one, with other random starts and twice the effort, moved 3 of 97 barriers by over 0.1 eV. VASP, on the same structures, came within 0.02 eV of 18 r²SCAN barriers of closed-shell defects in hosts with a gap, on average, and 0.11 at worst.", "migration_barrier_eV": {"r2SCAN": 0.24, "HSE06": 0.24}, "r2SCAN_barrier_is_for_travel": "along [0 0 1]", "directions": {"about": "These are r²SCAN's as relaxed, and those by extent count from form A. Directions and planes are in the conventional cell, and stand for their equivalents, which together may span more dimensions than one path does. All but the lowest had a lighter search, and so are upper bounds.", "r2SCAN_barriers_by_extent_of_travel_eV": {"along [0 0 1]": 0.25}}, "path": {"about": "Structures and energies here are r²SCAN's as relaxed, before the final single points, and energies count from form A. A letter stands for all of a form's copies by symmetry, and a hop may be taken either way. Up to five of the lowest forms are listed, with those on the path. Other atoms than those named may lie well off their sites.", "forms": {"A": {"r2SCAN_energy_eV": 0.0, "is": "Al between the sites. Nearest to the guest are 6 N at 2.27 Å."}, "B": {"r2SCAN_energy_eV": 0.54, "is": "Al between the sites. Nearest to the guest are 4 N at 1.82 to 2.02 Å."}, "C": {"r2SCAN_energy_eV": 1.92, "is": "Al between the sites, with a displaced Si atom 2.4 Å from it. Nearest to the guest are 4 N at 1.72 to 1.90 Å."}, "D": {"r2SCAN_energy_eV": 2.08, "is": "Al between the sites. Nearest to the guest are 1 N at 1.74 Å and 4 N at 1.98 to 2.12 Å."}, "E": {"r2SCAN_energy_eV": 2.08, "is": "Al between the sites. Nearest to the guest are 5 N at 1.81 to 2.02 Å."}}, "hops": [{"hop": 1, "between": ["A", "A"], "largest_moves": "Al by 1.4 Å", "r2SCAN_energies_along_it_eV": [0.0, 0.12, 0.25, 0.12, 0.0], "is_the_highest": true}], "a_sequence_of_hops_that_repeats": [1], "at_the_highest_saddle": "Nearest to the guest are 3 N at 2.09 Å."}, "r2SCAN_as_relaxed_by_sites_in_the_supercell_eV": {"126": 0.24, "280": 0.25, "126, for the larger cell's form and saddle": 0.24}, "structures": {"about": "The cells are the host's r²SCAN ones. The atoms are those within 4.5 Å of the guest, in Å from it, as r²SCAN relaxed them. The saddle needn't lie beside the lowest form.", "space_group": "P6_3/m (176)", "conventional_cell_ang": [[7.605, 0.0, 0.0], [-3.803, 6.587, 0.0], [0.0, 0.0, 2.906]], "supercell_ang": [[0.0, 0.0, 14.528], [15.211, 0.0, 0.0], [-7.606, 13.173, 0.0]], "lowest_form": ["Al 0.00 0.00 0.00", "N -1.24 -1.76 0.72", "N -2.14 0.20 -0.72", "N -0.90 1.95 0.72", "N 0.90 -1.95 -0.72", "N 2.14 -0.20 0.72", "N 1.24 1.76 -0.72", "Si -2.49 1.15 0.76", "Si -2.24 -1.58 -0.77", "Si 0.25 -2.73 0.76", "Si -0.24 2.73 -0.77", "Si 2.24 1.58 0.76", "Si 2.49 -1.15 -0.77", "N -2.41 0.21 2.20", "N 1.02 -2.19 2.20", "N 1.39 1.98 2.20", "N -1.39 -1.98 -2.20", "N -1.02 2.19 -2.20", "N 2.41 -0.21 -2.20", "Si -2.22 -1.50 2.22", "Si -0.19 2.67 2.22", "Si 2.41 -1.17 2.22", "Si -2.41 1.17 -2.22", "Si 0.19 -2.67 -2.22", "Si 2.22 1.50 -2.22", "N -1.36 -1.96 3.64", "N -1.01 2.16 3.64", "N 2.38 -0.20 3.64", "N -2.38 0.20 -3.64", "N 1.02 -2.16 -3.64", "N 1.36 1.96 -3.64", "N -3.80 2.20 0.71", "N -3.81 -2.19 -0.71", "N 0.00 -4.40 0.71", "N 0.01 4.40 -0.71", "N 3.81 -2.20 -0.71", "N 3.81 2.19 0.71"], "highest_saddle": ["Al 0.00 0.00 0.00", "N 1.20 1.71 0.00", "N -2.08 0.18 0.00", "N 0.88 -1.89 0.00", "N -0.99 2.13 1.45", "N 2.34 -0.21 1.45", "N -0.99 2.13 -1.45", "N 2.34 -0.21 -1.45", "N -1.35 -1.92 1.45", "N -1.35 -1.92 -1.45", "Si -0.28 2.77 0.00", "Si 2.53 -1.14 0.00", "Si -2.26 -1.62 0.00", "Si 2.23 1.52 1.50", "Si -2.43 1.17 1.50", "Si -2.43 1.17 -1.50", "Si 2.23 1.52 -1.50", "Si 0.20 -2.69 1.50", "Si 0.20 -2.69 -1.50", "N 1.37 1.96 2.91", "N -2.38 0.20 2.91", "N 1.01 -2.17 2.91", "N 1.37 1.96 -2.91", "N -2.38 0.20 -2.91", "N 1.01 -2.17 -2.91", "Si -0.20 2.69 2.94", "Si 2.43 -1.17 2.94", "Si -0.20 2.69 -2.94", "Si -2.22 -1.52 2.94", "Si 2.43 -1.17 -2.94", "Si -2.22 -1.52 -2.94", "N 0.01 4.42 0.00", "N 3.82 -2.22 0.00", "N -3.83 -2.20 0.00"]}, "warnings_in_any_run_including_those_set_aside": {"cutoff_below_recommended": "The cutoff of 420 eV is below the recommended 500 eV.", "neb_end_point": "The last end point is at least 0.085 eV higher than another geometry on the same side of the energy maximum, so the barrier from this end point is underestimated."}, "run_times": ["a first look at one charge, with several r²SCAN relaxations side by side, in our DFT code (127 atoms): 170 s on 16 vCPUs (AMD EPYC).", "a stretch of the search, which is many r²SCAN relaxations and elastic bands, in our DFT code, 4 runs (127 to 281 atoms): 226 to 3,668 s each on 16 vCPUs (AMD EPYC).", "r²SCAN single point, in our DFT code, 2 runs (127 atoms): 19 to 26 s each on 16 vCPUs (AMD EPYC).", "r²SCAN single point, at the higher cutoff and on the finer mesh, in our DFT code, 2 runs (281 atoms): 49 to 56 s each on 16 vCPUs (AMD EPYC).", "relaxations in r²SCAN and then in HSE06, in our DFT code (127 atoms): 85 s on 16 vCPUs (AMD EPYC).", "elastic bands in r²SCAN and then in HSE06, with their ends' relaxations, in our DFT code (127 atoms): 290 s on 16 vCPUs (AMD EPYC).", "HSE06 single point, in our DFT code (127 atoms): 75 s on 16 vCPUs (AMD EPYC).", "r²SCAN single points that test a closed shell against spin-polarised states, in our DFT code, 3 runs (127 to 281 atoms): 56 to 128 s each on 16 vCPUs (AMD EPYC)."]}